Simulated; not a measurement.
{"formula": "Ba2CdB6O12", "space_group": "R-3", "property": "Seebeck coefficient against doping and temperature", "of": {"carriers": "holes"}, "method": {"name": "Boltzmann equation at a constant relaxation time, on HSE06's bands with spin–orbit coupling, as our own script fitted them to its levels and r²SCAN's", "program": "The DFT code and BoltzTraP2 26.3.1", "known_error": "In our only tests with gaps over 1 eV in r²SCAN, on three oxides and TiCoSb, whose gaps reach 2.2 eV, it fell short of all 14 measured coefficients, typically by a third."}, "notes": ["BoltzTraP2 interpolated the bands from 157 k-points that symmetry leaves distinct, and misses further points near the edges by about 2 meV.", "Each mass is that of one parabolic band with as many holes and the same conductivity or Seebeck coefficient.", "The values without an axis are for grains of all orientations side by side.", "While one sign of carrier conducts, the coefficient depends on how the relaxation time changes with energy, and not on its length. The second set of values has scattering in proportion to the density of states, which in doped crystals missed measurements by more, nearly always falling short, and sometimes had the wrong sign.", "Doping only moves the Fermi level in the static crystal's bands, which is crude at 10²¹ per cm³. Phonon drag and polarons are left out, and whether the crystal can be so doped or so heated isn't calculated.", "The remaining notes are on the crystal's structure and ground state.", "The gap in r²SCAN is typically 20 to 30% too narrow, by our tests."], "caution": "Some of these results are doubtful; see the notes after them.", "values": {"net_doping_per_cm3": [1e+18, 1e+19, 1e+20, 1e+21], "seebeck_coefficient_microvolt_per_K": {"300 K": [725, 527, 329, 134], "600 K": [776, 578, 379, 180], "900 K": [805, 607, 408, 209]}, "seebeck_coefficient_with_scattering_by_density_of_states_microvolt_per_K": {"300 K": [698, 500, 304, 127], "600 K": [778, 580, 382, 190], "900 K": [810, 612, 413, 215]}, "seebeck_coefficient_by_axis_microvolt_per_K": {"a": {"300 K": [728, 530, 332, 137], "600 K": [780, 582, 383, 184], "900 K": [808, 610, 411, 212]}, "c": {"300 K": [708, 510, 312, 112], "600 K": [751, 552, 353, 151], "900 K": [782, 583, 385, 186]}}, "conductivity_over_relaxation_time_1e18_per_ohm_m_s": {"300 K": [0.0091, 0.09, 0.9, 8.0], "600 K": [0.007, 0.07, 0.69, 6.4], "900 K": [0.0059, 0.059, 0.59, 5.5]}, "conductivity_over_relaxation_time_by_axis_1e18_per_ohm_m_s": {"a": {"300 K": [0.012, 0.12, 1.1, 10], "600 K": [0.0092, 0.092, 0.91, 8.5], "900 K": [0.0078, 0.078, 0.78, 7.4]}, "c": {"300 K": [0.0041, 0.041, 0.4, 3.3], "600 K": [0.0027, 0.027, 0.26, 2.3], "900 K": [0.002, 0.02, 0.2, 1.7]}}, "fermi_level_below_the_valence_band_top_eV": {"300 K": [-0.16, -0.1, -0.04, 0.03], "600 K": [-0.37, -0.25, -0.13, 0.0], "900 K": [-0.6, -0.42, -0.24, -0.04]}, "conductivity_mass_in_electron_masses": {"300 K": [3.1, 3.1, 3.1, 3.5], "600 K": [4.0, 4.0, 4.1, 4.4], "900 K": [4.8, 4.8, 4.8, 5.1]}, "seebeck_mass_in_electron_masses": {"300 K": [6.0, 6.0, 5.9, 5.2], "600 K": [4.5, 4.5, 4.4, 4.0], "900 K": [3.7, 3.7, 3.7, 3.5]}, "highest_power_factor_over_relaxation_time_1e10_W_per_m_K2_s": {"300 K": 16, "600 K": 21, "900 K": 24}, "doping_at_that_power_factor_per_cm3": {"300 K": 6e+20, "600 K": 9e+20, "900 K": 1e+21}, "seebeck_coefficient_at_that_power_factor_microvolt_per_K": {"300 K": 182, "600 K": 190, "900 K": 209}, "gap_of_these_bands_eV": 6.25}, "structure": {"cell": {"a": 7.161, "c": 17.268}, "sites": [["Ba", "6c", 0, 0, 0.2092], ["Cd", "3a", 0, 0, 0], ["B", "18f", 0.0478, 0.2187, 0.5861], ["O", "18f", 0.0008, 0.2488, 0.9141], ["O", "18f", 0.0455, 0.211, 0.4119]], "relaxed_in": "r²SCAN", "starting_structure": "a calculated one from the Materials Project"}, "ground_state": {"method": "r²SCAN", "program": "dft", "energy_above_hull_meV_per_atom": 0, "magnetic_order": "none"}, "notes_on_the_results": {"notes": ["The bands are r²SCAN's, corrected by a fit to HSE06's own levels at 34 k-points. Near the edges the fit misses a point that is left out of it by about 3 meV, on average.", "The bands have a gap of 6.25 eV, against a gap of 5.14 eV in r²SCAN with spin–orbit coupling.", "Within 0.3 eV of their top, the valence bands have maxima at the zone-boundary point k = (0, 0.5, 1) (3 valleys) and at a point near k = (0.61, −0.37, 0.28) (2 valleys, 0.20 eV lower). Here k is in the reciprocal axes of the conventional cell. Valleys with a barrier of under 15 meV between them count as one.", "The highest power factor is sought among the dopings of 10¹⁷ to 10²¹ per cm³ that give the coefficient the carriers' own sign, and leave the Fermi level within 0.5 eV of the gap. At 900 K it is still rising at one of those limits."]}, "run_times": {"this_property": ["r²SCAN+SOC single point with band energies, 6 runs (21 atoms, 50 k-points): from 9 s (bands at 4 k-points) to 33 s (bands at 69 k-points) on 16 vCPUs (AMD EPYC), summing to 1.9 min.", "Gaussian-process model of a hybrid's correction to the bands, 3 runs: 1 to 2 s each on 4 vCPUs (AMD EPYC), summing to 5 s.", "HSE06+SOC single point with band energies, 2 runs (21 atoms, 16 k-points, light settings): 2.2 min (bands at 12 k-points) and 2.7 min (bands at 18 k-points) on 16 vCPUs (AMD EPYC).", "BoltzTraP2, band interpolation and Boltzmann transport (21 atoms, 11 bands, 157 irreducible k-points): 7 s on 4 vCPUs (AMD EPYC).", "BoltzTraP2, band interpolation and search for valleys (21 atoms, 11 bands, 157 irreducible k-points): 2 s on 4 vCPUs (AMD EPYC).", "Together these used 1.8 vCPU-hours."]}}